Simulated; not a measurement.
{"formula": "Zn2SnO4", "space_group": "P4_122", "property": "shifts of the vibrations at Γ with pressure", "method": {"name": "harmonic modes at Γ, from force constants by perturbation theory in r²SCAN, in cells with 2% less and more volume, with the shape and atoms relaxed", "program": "The DFT code, with our own scripts for the modes and their slopes", "known_error": "In our tests on 14 insulators without moments, half of 62 measured slopes, all under 10 cm⁻¹ per GPa, were met within 0.4, and nine in ten within 1.1."}, "notes": ["A Grüneisen parameter is −d ln ν/d ln V, and a slope is that times the frequency over the bulk modulus, both at zero pressure and 0 K.", "In our tests, two codes' Grüneisen parameters differed by up to 0.15 for lines above 170 cm⁻¹, and mostly by up to 0.4 for those from 90 to 150, and none under 90 was compared. For a line near 90 cm⁻¹ that pressure softens fast, they were −5.9 and −4.4.", "Polar modes are taken at their transverse frequencies.", "The values leave out spin–orbit coupling.", "The remaining notes are on the crystal's structure and ground state.", "The gap of an oxide of Zn, Cd, In or tetravalent Sn in r²SCAN is often half the real one."], "structure": {"cell": {"a": 6.133, "c": 8.616}, "sites": [["Zn", "4a", 0, 0.2248, 0], ["Zn", "4c", 0.2539, 0.2539, 0.375], ["Sn", "4b", 0.5, 0.2339, 0], ["O", "8d", 0.0103, 0.2553, 0.756], ["O", "8d", 0.2574, 0.4775, 0.9901]], "relaxed_in": "r²SCAN", "starting_structure": "a calculated one from the Alexandria database"}, "values": {"highest_mode_slope_cm-1_per_GPa": 5.0, "highest_mode_gruneisen_parameter": 1.26, "least_gruneisen_parameter_of_modes_from_50_cm-1": -0.2, "modes": [{"frequency_cm-1": 88, "symmetry": "B1", "allowed_in": "Raman", "gruneisen_parameter": -0.1, "slope_cm-1_per_GPa": -0.1, "kinetic_energy_and_motion": "Sn 56%, Zn 36%"}, {"frequency_cm-1": 100, "symmetry": "B2", "allowed_in": "Raman", "gruneisen_parameter": -0.2, "slope_cm-1_per_GPa": -0.1, "kinetic_energy_and_motion": "Sn 47%, Zn 42%"}, {"frequency_cm-1": 170, "symmetry": "A1", "allowed_in": "Raman", "gruneisen_parameter": 1.28, "slope_cm-1_per_GPa": 1.3, "kinetic_energy_and_motion": "Zn 64%, Sn 33%"}, {"frequency_cm-1": 233, "symmetry": "A1", "allowed_in": "Raman", "gruneisen_parameter": 1.6, "slope_cm-1_per_GPa": 2.3, "kinetic_energy_and_motion": "Zn 57%, Sn 36%"}, {"frequency_cm-1": 292, "symmetry": "A1", "allowed_in": "Raman", "gruneisen_parameter": 1.54, "slope_cm-1_per_GPa": 2.7, "kinetic_energy_and_motion": "O 98%; stretches Zn–O"}, {"frequency_cm-1": 372, "symmetry": "A1", "allowed_in": "Raman", "gruneisen_parameter": 1.5, "slope_cm-1_per_GPa": 3.4, "kinetic_energy_and_motion": "O 92%; stretches Zn–O"}, {"frequency_cm-1": 479, "symmetry": "A1", "allowed_in": "Raman", "gruneisen_parameter": 0.93, "slope_cm-1_per_GPa": 2.7, "kinetic_energy_and_motion": "O 99%; stretches Sn–O"}, {"frequency_cm-1": 510, "symmetry": "A1", "allowed_in": "Raman", "gruneisen_parameter": 1.52, "slope_cm-1_per_GPa": 4.7, "kinetic_energy_and_motion": "O 97%; stretches Zn–O"}, {"frequency_cm-1": 578, "symmetry": "A1", "allowed_in": "Raman", "gruneisen_parameter": 1.19, "slope_cm-1_per_GPa": 4.2, "kinetic_energy_and_motion": "O 95%; stretches Sn–O"}, {"frequency_cm-1": 659, "symmetry": "A1", "allowed_in": "Raman", "gruneisen_parameter": 1.26, "slope_cm-1_per_GPa": 5.0, "kinetic_energy_and_motion": "O 99%; stretches Zn–O and Sn–O"}], "other_modes_as_cm-1_and_gruneisen_parameter": [[90, 0.1], [96, 0.3], [106, 0.1], [109, 0.5], [133, 1.4], [144, 1.0], [147, 0.8], [149, 1.4], [153, 0.7], [157, 1.2], [166, 1.2], [166, 1.1], [169, 1.5], [182, 1.54], [191, 1.68], [213, 0.79], [227, 1.65], [233, 1.84], [246, 1.71], [263, 2.02], [275, 1.16], [282, 1.69], [284, 1.37], [302, 1.75]], "bulk_modulus_GPa": 165, "percent_change_of_axes_for_1_percent_of_volume": {"a": 0.33, "c": 0.35}}, "measured": ["Measured on Zn2SnO4 (inverse cubic spinel, Fd-3m): bulk modulus 150 GPa (300 K, high-pressure synchrotron powder XRD)."], "ground_state": {"method": "r²SCAN", "program": "dft", "energy_above_hull_meV_per_atom": 8, "magnetic_order": "none"}, "notes_on_the_results": {"notes": ["27 more frequencies, from 314 to 642 cm⁻¹, aren't listed.", "A separate calculation of its harmonic spectrum, by frozen waves, found no imaginary mode at its own wavevectors."]}, "run_times": {"this_property": ["r²SCAN relaxation in a fixed cell, 5 runs (28 atoms, 108 k-points): from 43 s (2 steps) to 99 s (6 steps) on 16 vCPUs, summing to 5.4 min.", "r²SCAN DFPT Γ-point phonons with their ground state, 3 runs (28 atoms, 54 k-points): 6.6 to 14 min each on 16 vCPUs, summing to 34 min.", "Together these used 10 vCPU-hours."]}}